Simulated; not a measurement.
{"formula": "TiNiRhGa", "space_group": "I-4m2", "property": "relaxed structure and formation energy", "method": {"name": "r²SCAN", "program": "dft", "known_error": "On alloys and other crystals with few anions or none in our tests, it missed measured formation enthalpies by 0.05 eV per atom and volumes by 1.5% on average. Its competing phases and elements may have used any of our builds. Put on one zero, their energies agreed within 0.13 meV per atom in nine of ten, but about one magnetic run in fifty ended in another state."}, "notes": ["A learned potential took the relaxation's first steps, and DFT finished it. No distortion of lower symmetry was looked for, except any that an order of spins or orbitals brings, so the crystal may be unstable against one.", "The hull is built from a list of measured and predicted phases of these elements, in the same method. Most of those were relaxed by a learned potential and then loosely by DFT, which in a few left the potential's cell as it was.", "In our tests the cohesive energies of 22 transition metals missed by 0.4 eV per atom on average, and a compound carries its elements' errors in proportion.", "The states at the Fermi level are averaged over about 0.1 eV.", "Our list of phases has no other structure of this formula, so none was compared."], "values": {"formation_energy_eV_per_atom": -0.72, "energy_above_hull_meV_per_atom": 33, "cohesive_energy_eV_per_atom": 5.12, "band_gap_eV": 0.0, "states_at_fermi_level_per_eV_per_atom": 0.21, "unenhanced_sommerfeld_coefficient_mJ_per_K2_per_mol_of_atoms": 0.5, "density_g_per_cm3": 8.73, "volume_Å3_per_atom": 13.28, "magnetic_order": "none", "dimensions_of_bonding": 3, "is_polar": false, "nearest_neighbours_Å": {"Ni–Ga": 2.62, "Ti–Ni": 2.62, "Ti–Rh": 2.62}, "neighbours": {"Ti": "4 Ni at 2.62 Å, 4 Rh at 2.62 Å and 4 Ga at 2.75 Å [cuboctahedron]", "Ni": "4 Ti at 2.62 Å, 4 Ga at 2.62 Å and 4 Rh at 2.75 Å [cuboctahedron]", "Rh": "4 Ti at 2.62 Å, 4 Ga at 2.62 Å and 4 Ni at 2.75 Å [cuboctahedron]", "Ga": "4 Ni at 2.62 Å, 4 Rh at 2.62 Å and 4 Ti at 2.75 Å [cuboctahedron]"}, "shortest_distances_of_other_pairs_Å": {"Ti–Ti": 3.88, "Ni–Ni": 3.88, "Rh–Rh": 3.88, "Ga–Ga": 3.88}, "lowest_mixture_of_other_formulas": [{"formula": "Ni2TiGa", "space_group": "Fm-3m", "share_of_atoms": 0.5, "formation_energy_eV_per_atom": -0.555, "structure_is_from": "the Materials Project"}, {"formula": "Rh2TiGa", "space_group": "I4/mmm", "share_of_atoms": 0.5, "formation_energy_eV_per_atom": -0.951, "structure_is_from": "OQMD"}], "energy_above_that_mixture_meV_per_atom": 33}, "structure": {"cell": {"a": 3.884, "c": 7.041}, "sites": [["Ti", "2a", 0, 0, 0], ["Ni", "2c", 0, 0.5, 0.25], ["Rh", "2d", 0, 0.5, 0.75], ["Ga", "2b", 0, 0, 0.5]], "relaxed_in": "r²SCAN", "before_relaxation": {"source": "a calculated one from the Alexandria database", "space_group": "I-4m2", "cell": {"a": 3.916, "c": 7.132}, "sites": [["Ti", "2a", 0, 0, 0], ["Ni", "2c", 0, 0.5, 0.25], ["Rh", "2d", 0, 0.5, 0.75], ["Ga", "2b", 0, 0, 0.5]]}}, "notes_on_the_results": {"notes": ["The formation energy is relative to ω-Ti (lower in r²SCAN than its usual form), ferromagnetic fcc Ni, fcc Rh and α-Ga.", "No lower state came from starting with parallel or opposed spins.", "It has no gap, as the valence and conduction bands overlap, by at least 0.52 eV."]}, "run_times": {"relaxation_and_ground_state": ["The learned potential PET-OMat, first guess at the structure, which DFT may not use (4 atoms): 7 s on 4 vCPUs (Intel Xeon).", "r²SCAN single point, 8 runs: from 6 s (4 atoms, 600 k-points, light settings) to 23 s (8 atoms, 300 k-points, spin-polarised, light settings) on 4 vCPUs, summing to 1.8 min.", "r²SCAN relaxation (4 atoms, 800 k-points, 5 steps): 8 s on 4 vCPUs (AMD EPYC).", "r²SCAN relaxation (4 atoms, 3,888 k-points, 4 steps): 13 s on 16 vCPUs (AMD EPYC).", "r²SCAN single point with band energies, 3 runs (4 atoms, 800 k-points): from 8 s (bands at 28 k-points) to 16 s (bands at 336 k-points) on 4 vCPUs, summing to 33 s.", "r²SCAN single point with band energies (4 atoms, 800 k-points, bands at 1,221 k-points): 12 s on 16 vCPUs (AMD EPYC).", "Together these used 17 vCPU-minutes."]}}